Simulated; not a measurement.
{"material": "amorphous Si₅₈C₁₉H₁₆O₇ at 2.457 g/cm³", "nominal_atomic_percent": {"C": 19.0, "H": 16.0, "O": 7.0, "Si": 58.0}, "how_its_cells_were_made": "Learned potentials (NEPs) cooled 6 melts of about 114 atoms (starting temperature 3000 to 3300 K) at 6.7 to 7.3 K/ps, at the stated density. Of several coolings of each, the amorphous one of lowest energy was annealed by the learned potential PET-MAD. The amorphous ones were 4 from the NEP fitted to PBEsol. VASP, in r²SCAN+rVV10 without spin, then relaxed each glass's atoms at 0 K. Springs hindered gas molecules from forming while it was hot, and O from bonding to C or H. The density is an input. So fast a quench leaves far more dangling bonds than a real film has, and the composition may really crystallise or unmix.", "cell": "Number 3 of 4. One cell's values scatter about the glass's.", "atoms_in_the_cell": {"C": 22, "H": 18, "O": 8, "Si": 66}, "structure": {"method": "A learned potential's quench, last relaxed in r²SCAN+rVV10 by our DFT code.", "cubic_cell_side_angstrom": 11.523, "positions_angstrom": {"C": [[1.62, 10.45, 2.52], [5.79, 1.87, 5.94], [6.92, 4.3, 4.32], [6.82, 10.54, 5.73], [2.87, 1.87, 7.33], [6.41, 4.46, 1.36], [6.18, 1.74, 2.58], [4.19, 10.77, 6.82], [4.02, 3.06, 4.38], [3.83, 8.49, 1.15], [6.12, 10.1, 2.65], [4.14, 0.25, 9.67], [6.0, 7.07, 3.01], [8.29, 0.07, 0.94], [4.04, 0.18, 3.99], [8.93, 2.79, 2.41], [6.14, 10.08, 11.04], [8.43, 8.62, 3.99], [8.87, 5.9, 2.41], [3.58, 8.8, 4.33], [1.61, 10.89, 8.44], [6.25, 1.89, 10.97]], "H": [[11.09, 0.56, 3.27], [1.81, 3.91, 8.84], [6.61, 6.91, 0.4], [2.66, 1.86, 2.28], [8.72, 4.17, 8.07], [9.56, 5.79, 5.06], [1.03, 1.38, 0.17], [1.69, 1.7, 4.43], [1.65, 3.3, 0.04], [6.11, 0.72, 8.05], [1.99, 6.12, 1.4], [1.86, 11.44, 2.08], [5.32, 7.58, 10.46], [8.02, 5.41, 6.59], [0.58, 8.4, 8.32], [0.19, 2.81, 2.88], [8.5, 0.87, 9.81], [6.03, 5.99, 8.43]], "O": [[4.07, 3.11, 0.69], [8.0, 8.58, 1.24], [4.48, 0.23, 1.03], [8.28, 0.11, 3.7], [2.17, 10.73, 11.36], [3.58, 9.17, 9.88], [4.38, 4.3, 6.87], [1.85, 10.94, 5.5]], "Si": [[7.86, 7.54, 2.55], [7.97, 4.09, 5.91], [0.38, 4.34, 6.28], [2.04, 7.74, 4.79], [3.0, 3.38, 10.96], [5.27, 0.11, 5.59], [9.59, 3.0, 0.63], [9.88, 4.36, 9.0], [7.8, 4.34, 2.64], [9.22, 1.37, 7.38], [3.22, 5.6, 10.18], [10.28, 9.59, 6.44], [4.87, 8.62, 2.83], [8.74, 8.05, 9.39], [4.18, 5.7, 5.97], [1.51, 6.93, 9.06], [1.35, 2.89, 7.82], [2.75, 7.39, 7.04], [2.17, 9.5, 0.94], [9.59, 7.51, 7.23], [8.0, 1.16, 2.47], [11.14, 1.48, 11.27], [5.13, 5.65, 2.12], [5.86, 2.87, 9.3], [4.22, 8.98, 6.2], [5.23, 11.06, 8.33], [2.68, 10.45, 4.12], [11.24, 10.73, 2.65], [3.71, 1.96, 9.1], [5.45, 5.17, 9.55], [10.89, 2.15, 8.98], [10.44, 9.42, 10.34], [5.28, 0.22, 11.09], [2.99, 1.72, 3.72], [1.83, 5.45, 4.71], [5.16, 0.16, 2.54], [8.28, 10.73, 7.0], [0.39, 6.62, 1.28], [10.2, 5.58, 3.73], [5.68, 2.79, 1.0], [3.54, 6.67, 0.74], [7.06, 2.43, 7.27], [8.89, 5.93, 10.44], [7.96, 7.51, 5.52], [4.15, 2.77, 6.24], [0.72, 8.12, 11.1], [7.42, 10.22, 4.03], [8.04, 1.41, 11.12], [10.03, 2.94, 5.73], [2.73, 10.63, 9.81], [3.63, 4.69, 3.73], [5.86, 2.72, 4.22], [0.14, 9.91, 8.32], [11.21, 5.9, 7.84], [0.13, 7.43, 3.48], [10.09, 11.06, 0.56], [6.47, 8.85, 6.61], [4.78, 8.85, 10.99], [6.8, 5.54, 11.37], [7.0, 9.64, 8.87], [6.26, 6.11, 4.67], [2.5, 11.48, 6.98], [10.41, 3.19, 3.48], [9.92, 5.4, 0.88], [10.23, 9.15, 4.09], [7.17, 10.02, 1.03]]}}, "density": {"method": "It's an input.", "g_per_cm3": 2.46}, "pressure": {"method": "The static pressure at that density, in r²SCAN+rVV10 by our DFT code.", "known_error": "It was within 1.5 GPa of VASP's in 19 films. It depends on the quench, and isn't a prediction of a deposited film's stress.", "gpa": -0.8}, "thermal_conductivity": {"method": "Calculated by the harmonic theory of Allen and Feldman, in r²SCAN+rVV10 without spin, by our plane-wave PAW DFT code. That relaxed the cell's atoms again at its volume, to 0.003 eV/Å, and found its force constants by perturbation theory, at 500 eV and the k-point (¼, ¼, ¼). They were interpolated to 4×4×4 wavevectors. The long-ranged forces of the Born charges are left out in this cell, where the filled and empty levels at that k-point, which may be a defect's, lie within 0.5 eV, and the levels there are smeared by 0.05 eV. A mode's diffusivity sums its couplings to the others by the heat flux, and we gave that sum's delta function a Gaussian's standard deviation of 1.3 meV, which is four spacings of the lower half of the modes. The modes have Bose–Einstein statistics, and the structure is frozen at every temperature. Anharmonicity, the long free paths of sound waves, any electrons' heat and a film's interfaces are left out.", "known_error": "It failed its check, and can read far too low. For 17 films of silicon nitride, silicon and carbon at room temperature, it gave a median 0.7 of the measured value, and 0.4 to 1.0 for eight in ten. It told them apart no better than one constant does. Hydrogenated silicon came out at a third of the measured value, and a bulk diamond-like carbon at under a tenth. Three carbon films read 0.8 to 1.5 at room temperature, and 0.4 to 0.9 at 100 K.", "cautions": ["Some of these results are doubtful; see the notes after them."], "at_300_k_w_per_m_k": 0.78, "along_x_y_and_z_at_300_k_w_per_m_k": [0.641, 0.81, 0.89], "by_temperature_w_per_m_k": {"100 K": 0.387, "150 K": 0.554, "200 K": 0.662, "250 K": 0.732, "300 K": 0.78, "400 K": 0.837, "500 K": 0.869, "600 K": 0.887}, "notes_on_the_results": {"cautions": ["In this cell, halving or doubling the Gaussian changes the value at 100 K by 16%."]}}, "notes_on_the_results": {"remarks": ["2 of the 6 melts ended with crystallites or stacked layers, and are left out."]}, "run_times": ["r²SCAN+rVV10 relaxation, perturbation theory and Allen–Feldman sums in our DFT code (114 atoms): 708 s on 16 vCPUs (AMD EPYC)."]}